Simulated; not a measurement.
{"formula": "Sc7Rh2S2", "space_group": "Imm2", "property": "electric field gradients and quadrupole couplings", "method": {"name": "r²SCAN", "program": "dft", "known_error": "In our tests on 74 crystals, 83 quadrupole couplings of various elements lay typically 10% from the measured ones, and within 25% four times in five, though small ones can be far off."}, "notes": ["The gradients are for atoms at rest. Vzz is the tensor's principal value of largest size. A coupling is the size of eQVzz/h, for the isotope's tabulated quadrupole moment Q (Stone, IAEA, INDC(NDS)-0833, 2021). A site's number counts its element's sites in the structure's order."], "caution": "Some of these results are doubtful; see the notes after them.", "values": {"sites": {"Sc1": {"Vzz_1e21_V_per_m2": 3.34, "asymmetry": 0.48, "Vzz_axis": "along c (towards a neighbouring S)", "isotope": "45Sc", "quadrupole_coupling_size_MHz": 17.8, "highest_NQR_line_MHz": 3.71}, "Sc2": {"Vzz_1e21_V_per_m2": 2.37, "asymmetry": 0.61, "Vzz_axis": "at 32° to its shortest bond (to S)", "isotope": "45Sc", "quadrupole_coupling_size_MHz": 12.6, "highest_NQR_line_MHz": 2.59}, "Sc3": {"Vzz_1e21_V_per_m2": 1.86, "asymmetry": 0.14, "Vzz_axis": "towards a neighbouring S", "isotope": "45Sc", "quadrupole_coupling_size_MHz": 9.91, "highest_NQR_line_MHz": 2.12}, "Sc4": {"Vzz_1e21_V_per_m2": 0.66, "asymmetry": 0.94, "Vzz_axis": "at 43° to its shortest bond (to S)", "isotope": "45Sc", "quadrupole_coupling_size_MHz": 3.49, "highest_NQR_line_MHz": 0.676}, "Rh": {"Vzz_1e21_V_per_m2": -14.4, "asymmetry": 0.79}, "S1": {"Vzz_1e21_V_per_m2": 1.9, "asymmetry": 0.96, "isotope": "33S", "quadrupole_coupling_size_MHz": 3.19, "highest_NQR_line_MHz": 1.82}, "S2": {"Vzz_1e21_V_per_m2": 0.46, "asymmetry": 0.24, "isotope": "33S", "quadrupole_coupling_size_MHz": 0.765, "highest_NQR_line_MHz": 0.386}}}, "structure": {"cell": {"a": 3.605, "b": 13.87, "c": 8.474}, "sites": [["Sc", "2a", 0, 0, 0], ["Sc", "4d", 0, 0.1184, 0.4034], ["Sc", "4d", 0, 0.3201, 0.6223], ["Sc", "4d", 0, 0.3658, 0.2451], ["Rh", "4d", 0, 0.239, 0.9271], ["S", "2a", 0, 0, 0.6518], ["S", "2b", 0, 0.5, 0.7491]], "relaxed_in": "r²SCAN", "starting_structure": "a guess, made by putting other elements into a structure that a learned potential had relaxed, and scaling its cell"}, "ground_state": {"method": "r²SCAN", "program": "dft", "energy_above_hull_meV_per_atom": 20, "magnetic_order": "none"}, "notes_on_the_results": {"notes": ["At Rh, S1 and S2, a coarser mesh of k-points may change the gradient by up to a quarter, or by 0.04 × 10²¹ V/m² where it is small.", "Where the asymmetry is near 1, Vzz's sign and axis say little."]}, "run_times": {"this_property": ["r²SCAN single point with electric field gradients (11 atoms, 864 k-points): 21 s on 16 vCPUs (AMD EPYC).", "r²SCAN single point with electric field gradients (11 atoms, 432 k-points): 41 s on 4 vCPUs (AMD EPYC).", "Together these used 8.3 vCPU-minutes."]}}